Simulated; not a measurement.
{"subject": "Diffusion of one Re adatom on Rh(100)", "series": ["Adatoms on Rh(100), in which the adatom changes", "Re adatoms on metals' fcc (100) faces, in which the substrate's metal changes"], "substrate": "The cell has Rh₈₀ and one adatom, in 10.71 × 10.71 Å at 90°, and is 23.1 Å high. It was cut from the fcc crystal (a = 3.788 Å in r²SCAN+rVV10), with close-packed rows along x, and its lowest 32 atoms are held. The clean slab was relaxed in each semilocal method, also from one random shake, which found nothing lower by over 0.02 eV. No other reconstruction was tried, whatever the real face does.", "method": {"r²SCAN+rVV10": "Plane-wave PAW in the DFT code, with a cutoff of 450 eV (the middle of a smooth one), 3 × 3 k-points centred on Γ, Gaussian smearing of 0.15 eV extrapolated to zero, and a dipole correction. Spin is collinear, with a free moment. Each site and saddle is converged to 0.03 eV/Å on DFT's own forces, and each saddle's DFT curvature along its path is negative or nearly zero, unless a doubt says otherwise. Forces had an SCF tolerance of 1e-6 eV an atom, which is looser than the default. Each energy had the default, and the program's search for lower electronic states.", "PBEsol": "Converged in the same way at its own lattice constant (-0.2%), with a cutoff of 420 eV. Its points began at r²SCAN+rVV10's, and it had no search of its own for other sites or paths.", "RPBE": "Converged in the same way at its own lattice constant (+1.7%), with a cutoff of 420 eV. Its points began at r²SCAN+rVV10's, and it had no search of its own for other sites or paths.", "search": "The learned potential PET-MAD-S v1.6.0, corrected to this case's 18 r²SCAN+rVV10 points, proposed the structures. From 5 unlike places it found 1 site and traced 1 path between sites, and 2 exchanges with one surface atom, of which DFT followed the lowest if it came within about 0.6 eV of the hops. Every energy here is DFT's, but which sites a saddle joins, and the stability of each point in other directions, rest on that corrected potential.", "left_out": "The energies have no zero-point or thermal part, and no spin–orbit coupling. The cell is neutral, and the surface has no defects but those named."}, "known_errors": ["Against 87 measured barriers on flat faces, mostly of metals, r²SCAN+rVV10's median error is 26% (0.08 eV), more often too high than too low, which misses our mark of 20%. Between cases that share an adatom or a substrate and differ by over 0.1 eV, it has the right order in 169 of 186 pairs, with a mean error of 47% of the mean difference. The measurements have errors too, and those of different laboratories sometimes differ severalfold. On the 67 that all three have, the median errors are 25% in r²SCAN+rVV10, 26% in PBEsol and 19% in RPBE.", "Against 26 measured adsorption energies of metal atoms, nearly all on metals, r²SCAN+rVV10's median error is 26% (0.53 eV; always guessing the measured median gives 15%), and it binds too strongly in 21. That misses our mark of 10%.", "A harder search from other starts, begun on another potential, was made for 24 random cases of this sort. It changed none of 31 barriers by over 0.03 eV, and 2 more had a value in only one of the searches. Rearranged structures are only met by chance, and it met one over 0.1 eV below the usual search's lowest in 1 of those cases. In one its lowest site was 1.6 eV (20%) higher.", "In 15 random cases on flat metals, two more layers with a finer k-mesh and more vacuum changed barriers by a mean of 0.01 eV (2% of their mean size) and at most 0.03 eV, and adsorption energies by a mean of 0.04 eV (1% or less of their mean size) and at most 0.14 eV. In 1 case the larger cell gave no barrier. In one more the two cells' lowest sites were unlike structures, 2.8 eV apart.", "In 11 random cases on flat metals, a wider cell changed barriers by a mean of 0.01 eV (3% of their mean size) and at most 0.07 eV, and adsorption energies by a mean of 0.04 eV (1% of their mean size) and at most 0.11 eV. In one more the two cells' lowest sites were unlike structures, 1.1 eV apart."], "meanings": "An adsorption energy is from the clean slab and the free atom, and is negative where the atom binds. A barrier for hopping is the highest saddle on the lowest route that was found from the adatom's lowest site to a copy of it, less that site's energy. A structure counts as rearranged, and not as a site, if an atom of the slab has left its place, or if the adatom lies over 2 Å below where it would touch the slab from above (by covalent radii). In an exchange the adatom takes a surface atom's place, and that atom becomes the adatom. Its barrier also counts from the lowest site.", "doubts": ["Some of these results are doubtful; see the notes after them."], "energies_eV": {"barrier for hopping, in the easiest direction": {"r²SCAN+rVV10": 1.618, "PBEsol": 1.629, "RPBE": 1.519}, "barrier for exchange with a surface atom": {"r²SCAN+rVV10": 0.624, "PBEsol": 0.63, "RPBE": 0.469}, "adsorption energy": {"r²SCAN+rVV10": -6.45, "PBEsol": -7.095, "RPBE": -5.551}, "energy after an exchange, from the adatom's lowest site": {"r²SCAN+rVV10": -0.93}, "adsorption energy in the rearranged structure": {"r²SCAN+rVV10": -6.899}}, "agreement_between_methods": ["The barrier for hopping spans 0.110 eV among these 3 methods, or 7% of their mean size.", "The adsorption energy spans 1.544 eV among these 3 methods, or 24% of their mean size.", "Of the easiest hop and exchange, exchange is lower in r²SCAN+rVV10, PBEsol and RPBE.", "They agree on the sign of each energy that more than one of them gives."], "rates_per_second": {"about": "At 25, 100, 250 and 400 °C, for crossing one copy of that saddle from the site that its barrier counts from, by transition-state theory with no tunnelling or recrossing. Every method takes r²SCAN+rVV10's prefactors, which treat the adatom alone, on a held slab, as a quantum harmonic oscillator. The prefactors haven't been checked against measurements, and an error of 0.1 eV in a barrier changes a rate 49-fold at 25 °C and 5.6-fold at 400 °C.", "hopping, in the easiest direction": {"prefactor": "3.0e12, 3.0e12, 3.0e12, 3.0e12 (from vibrations of 3.6, 3.6 and 4.7 THz at the site, and 4.2 and 4.8 THz across the saddle)", "r²SCAN+rVV10": "1.4e-15, 4.2e-10, 7.8e-4, 2.3e0", "PBEsol": "8.8e-16, 3.0e-10, 6.1e-4, 1.9e0", "RPBE": "6.4e-14, 9.2e-9, 7.0e-3, 1.3e1", "fastest_over_slowest": "72, 31, 11, 6.7"}, "exchange with a surface atom": {"prefactor": "3.0e12, 3.0e12, 3.0e12, 3.0e12 (assumed to be that for hopping in the easiest direction, so these rates may be tenfold off or more)", "r²SCAN+rVV10": "8.6e1, 1.1e4, 2.9e6, 6.4e7", "PBEsol": "6.8e1, 9.3e3, 2.6e6, 5.8e7", "RPBE": "3.6e4, 1.4e6, 9.1e7, 9.3e8", "fastest_over_slowest": "5.3e2, 1.5e2, 36, 16"}}, "routes_in_r²SCAN+rVV10": {"barrier for hopping, in the easiest direction": "Routes of this height span the whole plane. On the corrected potential one of them has 1 move, of 2.7 Å, and advances by (0.0, 2.7) Å.", "barrier for exchange with a surface atom": "On the corrected potential the Rh atom that is pushed out ends 3.5 Å from where the adatom was."}, "sites_and_saddles_in_r²SCAN+rVV10": {"lowest site": {"place": "a fourfold hollow", "nearest_neighbours_A": "4 Rh at 2.37", "height_over_the_clean_slab's_outermost_atom_A": 1.44, "most_displaced_atom_of_the_slab": "Rh, by 0.16 Å", "adatom's_Bader_charge_e": 0.44, "adatom's_Hirshfeld_moment_muB": 0.94, "cell's_moment_muB": 1.12, "change_in_the_work_function_eV": -0.19, "atoms_around_the_adatom_A": "Re 0.00 0.00 0.00; Rh 1.40 1.40 -1.30; Rh 1.40 -1.40 -1.30; Rh -1.40 1.40 -1.30; Rh -1.40 -1.40 -1.31; Rh 0.00 0.00 -3.24"}, "saddle of the hop": {"energy_over_the_lowest_site_eV": 1.618, "place": "a bridge", "nearest_neighbours_A": "2 Rh at 2.24", "height_over_the_clean_slab's_outermost_atom_A": 1.69, "most_displaced_atom_of_the_slab": "Rh, by 0.18 Å", "adatom's_Bader_charge_e": 0.35, "adatom's_Hirshfeld_moment_muB": 1.79, "cell's_moment_muB": 2.5, "change_in_the_work_function_eV": -0.39, "adatom's_rough_share_of_the_motion_along_the_path": 0.94, "atoms_around_the_adatom_A": "Re 0.00 0.00 0.00; Rh 1.52 0.00 -1.64; Rh -1.52 0.00 -1.64; Rh -1.34 2.68 -1.65; Rh -1.34 -2.68 -1.65; Rh 1.34 -2.68 -1.65; Rh 1.34 2.68 -1.65; Rh 0.00 1.34 -3.47; Rh 0.00 -1.34 -3.47"}, "saddle of the exchange": {"energy_over_the_lowest_site_eV": 0.624, "nearest_neighbours_A": "1 Rh at 2.28, 2 Rh at 2.31, 1 Rh at 2.40, 1 Rh at 2.44", "height_over_the_clean_slab's_outermost_atom_A": 0.55, "most_displaced_atom_of_the_slab": "Rh, by 0.99 Å, with its neighbours 1 Re at 2.28, 2 Rh at 2.45 Å", "adatom's_Bader_charge_e": 0.52, "adatom's_Hirshfeld_moment_muB": 0.0, "change_in_the_work_function_eV": 0.06, "adatom's_rough_share_of_the_motion_along_the_path": 0.43, "atoms_around_the_adatom_A": "Re 0.00 0.00 0.00; Rh -1.61 -1.61 0.10; Rh -1.36 1.85 -0.27; Rh 1.85 -1.36 -0.27; Rh 1.67 1.67 -0.41; Rh 0.24 0.24 -2.42; Rh -2.41 0.26 -2.28; Rh 0.26 -2.41 -2.28; Rh 0.24 2.90 -2.34; Rh 2.90 0.23 -2.34; Rh -3.91 -1.06 -0.54; Rh -1.06 -3.91 -0.54; Rh -2.41 -2.42 -2.33"}, "end of the exchange": {"energy_over_the_lowest_site_eV": -0.93, "nearest_neighbours_A": "1 Rh at 2.35, 1 Rh at 2.57, 2 Rh at 2.58, 2 Rh at 2.60, 1 Rh at 2.64, 2 Rh at 2.70", "height_over_the_clean_slab's_outermost_atom_A": -0.01, "most_displaced_atom_of_the_slab": "Rh, by 2.35 Å, with its neighbours 1 Re at 2.35, 2 Rh at 2.58, 1 Rh at 2.70 Å", "place": "in the place of the atom that it pushed out", "adatom's_Bader_charge_e": 0.65, "adatom's_Hirshfeld_moment_muB": 0.0, "change_in_the_work_function_eV": -0.32, "atoms_around_the_adatom_A": "Re 0.00 0.00 0.00; Rh -1.14 -1.14 1.72; Rh -1.31 -1.31 -1.77; Rh 2.58 0.02 0.04; Rh 0.02 2.58 0.04; Rh 1.34 -1.32 -1.80; Rh -1.32 1.34 -1.80; Rh 1.35 1.35 -1.82; Rh 0.03 -2.70 0.04; Rh -2.70 0.03 0.04; Rh 0.00 0.00 -3.72; Rh -2.65 -2.65 0.07; Rh 2.68 -2.69 0.01; Rh -2.69 2.68 0.01; Rh 2.69 2.69 0.01"}, "rearranged structure": {"energy_over_the_lowest_site_eV": -0.449, "nearest_neighbours_A": "1 Rh at 2.52, 1 Rh at 2.55, 3 Rh at 2.56, 1 Rh at 2.58, 2 Rh at 2.61", "height_over_the_clean_slab's_outermost_atom_A": -0.08, "most_displaced_atom_of_the_slab": "Rh, by 2.52 Å, with its neighbours 1 Re at 2.52, 1 Rh at 2.52, 1 Rh at 2.62, 1 Rh at 2.65, 1 Rh at 2.67, 1 Rh at 2.73, 1 Rh at 2.76, 1 Rh at 2.78, 1 Rh at 2.85 Å", "adatom's_Bader_charge_e": 0.55, "adatom's_Hirshfeld_moment_muB": -0.12, "cell's_moment_muB": 1.72, "change_in_the_work_function_eV": -0.28, "atoms_around_the_adatom_A": "Re 0.00 0.00 0.00; Rh 2.51 0.01 0.20; Rh 1.33 1.32 -1.74; Rh 1.32 -1.34 -1.74; Rh -1.34 -1.34 -1.73; Rh -1.34 1.32 -1.74; Rh -0.01 2.58 0.12; Rh -2.60 -0.01 0.12; Rh -0.01 -2.61 0.11; Rh -0.01 -0.01 -3.66; Rh 2.67 2.68 0.09; Rh -2.69 2.68 0.09; Rh 2.66 -2.71 0.14; Rh -2.69 -2.70 0.09"}}, "clean_surface": {"work_function_eV": {"r²SCAN+rVV10": 5.21, "PBEsol": 5.24, "RPBE": 4.9}, "top_layer's_d_band_centre_from_the_Fermi_level_eV": {"r²SCAN+rVV10": {"Rh": -1.83}}}, "free_atom": {"moment_muB": {"r²SCAN+rVV10": 5.0, "PBEsol": 5.0, "RPBE": 5.0}}, "notes_on_the_results": {"doubts": ["The search met a structure in which the atom has gone beneath the surface, or displaced or reacted with its atoms, and which is 0.45 eV lower in r²SCAN+rVV10. So any barriers are those of a metastable adatom, and the barrier to that structure, which wasn't calculated, may be lower.", "For the clean slab, the program warned in r²SCAN+rVV10 that it couldn't rule out a lower magnetic state.", "For the saddle of the hop, saddle of the exchange, end of the exchange and rearranged structure, the program warned in r²SCAN+rVV10 that it couldn't confirm the electronic state as the lowest."]}, "run_times": ["r²SCAN+rVV10 relaxation of a bulk metal in the DFT code (1 atoms): 9 s on 8 vCPUs (AMD EPYC).", "r²SCAN+rVV10 relaxation of a clean slab (80 atoms): 1,579 s on 16 vCPUs (AMD EPYC).", "search for sites and paths on the learned potential PET-MAD-S v1.6.0 (81 atoms): 229 s on 8 vCPUs (AMD EPYC).", "r²SCAN+rVV10 single points that steer the search in the DFT code, 3 runs (81 atoms): 19 to 31 s each on one H100.", "search for sites and paths on the learned potential PET-MAD-S v1.6.0, corrected to the DFT points so far, 2 runs (81 atoms): 211 to 378 s each on 8 vCPUs (AMD EPYC).", "r²SCAN+rVV10 points that settle a minimum, and its search for lower states, in the DFT code, 3 runs (81 atoms): 134 to 144 s each on one H100.", "r²SCAN+rVV10 points that settle a saddle, and its search for lower states, in the DFT code, 2 runs (81 atoms): 142 to 172 s each on one H100.", "r²SCAN+rVV10 single point of a clean slab, with the search for lower states, in the DFT code (80 atoms): 1,683 s on 16 vCPUs (AMD EPYC).", "r²SCAN+rVV10 states of a free atom in the DFT code (1 atoms): 34 s on 8 vCPUs (AMD EPYC).", "r²SCAN+rVV10 single points for the adatom's vibrations in the DFT code, 2 runs (81 atoms): 45 to 49 s each on one H100.", "PBEsol relaxation of a bulk metal in the DFT code (1 atoms): 8 s on 8 vCPUs (AMD EPYC).", "PBEsol relaxation of a clean slab, 2 runs (80 atoms): 23 to 301 s each on 16 vCPUs (AMD EPYC).", "PBEsol single point of a clean slab, with the search for lower states, in the DFT code (80 atoms): 259 s on 16 vCPUs (AMD EPYC).", "PBEsol states of a free atom in the DFT code (1 atoms): 11 s on 8 vCPUs (AMD EPYC).", "PBEsol points that settle a minimum, and its search for lower states, in the DFT code (81 atoms): 36 s on one H100.", "PBEsol points that settle a saddle, and its search for lower states, in the DFT code, 2 runs (81 atoms): 53 to 64 s each on one H100.", "RPBE relaxation of a bulk metal in the DFT code (1 atoms): 8 s on 8 vCPUs (AMD EPYC).", "RPBE relaxation of a clean slab, 2 runs (80 atoms): 21 to 274 s each on 16 vCPUs (AMD EPYC).", "RPBE single point of a clean slab, with the search for lower states, in the DFT code (80 atoms): 300 s on 16 vCPUs (AMD EPYC).", "RPBE states of a free atom in the DFT code (1 atoms): 10 s on 8 vCPUs (AMD EPYC).", "RPBE points that settle a minimum, and its search for lower states, in the DFT code (81 atoms): 38 s on one H100.", "RPBE points that settle a saddle, and its search for lower states, in the DFT code, 2 runs (81 atoms): 46 to 74 s each on one H100."]}